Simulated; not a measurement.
{"formula": "In3AlTe4", "space_group": "Pmn2_1", "property": "relaxed structure and formation energy", "method": {"name": "r²SCAN+rVV10", "program": "dft"}, "notes": ["A learned potential took the relaxation's first steps, and DFT finished it. No distortion of lower symmetry was looked for, except any that an order of spins or orbitals brings, so the crystal may be unstable against one.", "The values with spin–orbit coupling rest on a further run, with no atom moved. All the others leave it out.", "The hull is built from a list of measured and predicted phases of these elements, in the same method. Most of those were relaxed by a learned potential and then loosely by DFT, which in a few left the potential's cell as it was.", "The states at the Fermi level are averaged over about 0.1 eV.", "A label such as In1 counts that element's sites, in the structure's order.", "The formation energy is relative to fcc In, fcc Al and trigonal Te.", "Our list of phases has no other structure of this formula, so none was compared."], "structure": {"cell": {"a": 11.53, "b": 6.753, "c": 6.721}, "sites": [["In", "2a", 0, 0.2475, 0], ["In", "4b", 0.2498, 0.2788, 0.4694], ["Al", "2a", 0, 0.8214, 0.4313], ["Te", "2a", 0, 0.2017, 0.5179], ["Te", "2a", 0, 0.7712, 0.0416], ["Te", "4b", 0.2153, 0.7179, 0.5252]], "relaxed_in": "r²SCAN+rVV10", "before_relaxation": {"source": "a calculated one from the Alexandria database", "space_group": "Pmn2_1", "cell": {"a": 11.492, "b": 7.116, "c": 6.998}, "sites": [["In", "2a", 0, 0.2338, 0], ["In", "4b", 0.2491, 0.2859, 0.467], ["Al", "2a", 0, 0.8164, 0.4344], ["Te", "2a", 0, 0.1801, 0.5212], ["Te", "2a", 0, 0.772, 0.0564], ["Te", "4b", 0.2102, 0.7, 0.5384]]}}, "values": {"formation_energy_eV_per_atom": -0.333, "energy_above_hull_meV_per_atom": 111, "cohesive_energy_eV_per_atom": 3.05, "band_gap_eV": 0.0, "states_at_fermi_level_per_eV_per_atom": 0.25, "unenhanced_sommerfeld_coefficient_mJ_per_K2_per_mol_of_atoms": 0.59, "density_g_per_cm3": 5.6, "volume_Å3_per_atom": 32.71, "magnetic_order": "none", "formation_energy_with_spin_orbit_eV_per_atom": -0.326, "band_gap_with_spin_orbit_eV": 0.0, "states_at_fermi_level_with_spin_orbit_per_eV_per_atom": 0.25, "dimensions_of_bonding": 3, "is_polar": true, "nearest_neighbours_Å": {"Al–Te": 2.63, "In–Te": 2.94}, "neighbours": {"In1": "6 Te at 3.23 to 3.55 Å [InTe₆ octahedron, angles 80 to 100°]", "In2": "4 Te (1 at 2.94, 1 at 2.95 and 2 at 3.01 Å) [InTe₄, with angles of 92 to 157°]", "Al": "4 Te (1 at 2.63, 1 at 2.64 and 2 at 2.66 Å) [AlTe₄, with angles of 102, 110 and 138°]", "Te1": "1 Al at 2.63 Å and 4 In (2 at 2.95, 1 at 3.25 and 1 at 3.49 Å)", "Te2": "1 Al at 2.64 Å and 4 In (2 at 2.94, 1 at 3.23 and 1 at 3.55 Å)", "Te3": "1 Al at 2.66 Å and 3 In (2 at 3.01 and 1 at 3.29 Å)"}, "lowest_mixture_of_other_formulas": [{"formula": "InTe", "space_group": "R3m", "share_of_atoms": 0.5, "formation_energy_eV_per_atom": -0.439, "structure_is_by_analogy": true}, {"formula": "InAlTe2", "space_group": "I4/mcm", "share_of_atoms": 0.5, "formation_energy_eV_per_atom": -0.451, "structure_is_from": "Alexandria"}], "energy_above_that_mixture_meV_per_atom": 111}, "notes_on_the_results": {"notes": ["Through its 6 Te, In1 shares edges with 4 In and 1 Al, and corners with 8 In (In–Te–In 95 to 171°) and 4 Al. Through its 4 Te, In2 shares edges with 2 In, and corners with 6 In (In–Te–In 95 to 157°) and 4 Al. Through its 4 Te, Al shares an edge with 1 In, and corners with 12 In.", "No moments survive from a start with parallel spins.", "It has no gap, as the valence and conduction bands overlap, by at least 0.60 eV.", "With spin–orbit coupling it has no gap, as the valence and conduction bands overlap by at least 0.63 eV. Without it there is none, as they overlap by at least 0.60 eV. The two overlaps come from different k-points, so a change in them needn't all be the coupling's."], "on_the_method": {"known_error": "On compounds with a large volume per atom in our tests, it missed measured formation enthalpies by 0.06 eV per atom and volumes by 1.7% on average. Its competing phases and elements may have used any of our builds. Put on one zero, their energies agreed within 0.13 meV per atom in nine of ten, but about one magnetic run in fifty ended in another state."}}, "run_times": {"relaxation_and_ground_state": ["The learned potential PET-MAD, first guess at the structure, which DFT may not use (16 atoms): 11 s on 4 vCPUs (AMD EPYC).", "r²SCAN+rVV10 single point, 2 runs (16 atoms): 25 s (64 k-points, light settings) and 33 s (18 k-points, spin-polarised) on 4 vCPUs (AMD EPYC).", "r²SCAN+rVV10 single point, 2 runs (16 atoms): 19 s (64 k-points, spin-polarised, light settings) and 20 s (180 k-points) on 16 vCPUs (AMD EPYC).", "r²SCAN+rVV10 relaxation (16 atoms, 72 k-points, 9 steps): 46 s on 16 vCPUs (AMD EPYC).", "r²SCAN+rVV10 single point with band energies, 3 runs (16 atoms, 90 k-points): from 13 s (bands at 10 k-points) to 38 s (bands at 107 k-points) on 16 vCPUs (AMD EPYC), summing to 71 s.", "r²SCAN+rVV10 single point with density of states (16 atoms, 54 k-points, 432-point k-mesh for the density of states): 29 s on 16 vCPUs (AMD EPYC).", "r²SCAN+rVV10+SOC single point with density of states (16 atoms, 54 k-points, 432-point k-mesh for the density of states): 1.7 min on 16 vCPUs (AMD EPYC).", "r²SCAN+rVV10+SOC single point with band energies (16 atoms, 54 k-points, bands at 16 k-points): 47 s on 16 vCPUs (AMD EPYC).", "Together these used 94 vCPU-minutes."]}}